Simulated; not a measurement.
{"formula": "Zr2Ru5B2P", "space_group": "P4/mbm", "property": "electric field gradients and quadrupole couplings", "method": {"name": "r²SCAN", "program": "dft", "known_error": "In our tests on 74 crystals, 83 quadrupole couplings of various elements lay typically 10% from the measured ones, and within 25% four times in five, though small ones can be far off."}, "notes": ["The gradients are for atoms at rest. Vzz is the tensor's principal value of largest size. A coupling is the size of eQVzz/h, for the isotope's tabulated quadrupole moment Q (Stone, IAEA, INDC(NDS)-0833, 2021). A site's number counts its element's sites in the structure's order."], "caution": "Some of these results are doubtful; see the notes after them.", "structure": {"cell": {"a": 9.259, "c": 3.021}, "sites": [["Zr", "4g", 0.1753, 0.6753, 0], ["Ru", "2c", 0, 0.5, 0.5], ["Ru", "8j", 0.0679, 0.2091, 0.5], ["B", "4g", 0.3762, 0.8762, 0], ["P", "2a", 0, 0, 0]], "relaxed_in": "r²SCAN", "starting_structure": "a guess, made by putting other elements into another crystal's structure, and relaxing or resizing it with learned potentials"}, "values": {"sites": {"Zr": {"Vzz_1e21_V_per_m2": -6.75, "asymmetry": 0.29, "isotope": "91Zr", "quadrupole_coupling_size_MHz": 28.7, "highest_NQR_line_MHz": 8.48}, "Ru1": {"Vzz_1e21_V_per_m2": 5.88, "asymmetry": 0.72, "isotope": "101Ru", "quadrupole_coupling_size_MHz": 65.4, "highest_NQR_line_MHz": 18.1}, "Ru2": {"Vzz_1e21_V_per_m2": 5.83, "asymmetry": 0.79, "isotope": "101Ru", "quadrupole_coupling_size_MHz": 64.9, "highest_NQR_line_MHz": 17.8}, "B": {"Vzz_1e21_V_per_m2": -0.08, "asymmetry": 0.09, "Vzz_axis": "along c", "isotope": "11B", "quadrupole_coupling_size_MHz": 0.078, "highest_NQR_line_MHz": 0.039}, "P": {"Vzz_1e21_V_per_m2": 3.57, "asymmetry": 0.0}}}, "ground_state": {"method": "r²SCAN", "program": "dft", "energy_above_hull_meV_per_atom": 0, "magnetic_order": "none"}, "notes_on_the_results": {"notes": ["By Löwdin's projections, B's p orbital along the axis of Vzz holds 0.85 electrons, and the two across it 0.89 each on average. These counts move charge from anions to cations, so they compare only between sites with like neighbours, and to about 0.03 electron. In our tests an imbalance of under 0.2 electron followed the gradient poorly.", "At Zr, Ru1, Ru2 and P, a coarser mesh of k-points may change the gradient by up to a quarter, or by 0.04 × 10²¹ V/m² where it is small."]}, "run_times": {"this_property": ["r²SCAN single point with electric field gradients, 2 runs (20 atoms): 12 s (352 k-points) and 17 s (700 k-points) on 16 vCPUs (AMD EPYC).", "r²SCAN single point (20 atoms, 352 k-points): 18 s on 16 vCPUs (AMD EPYC).", "Together these used 13 vCPU-minutes."]}}